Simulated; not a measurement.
{"formula": "Sr5Pd2Bi5", "space_group": "C2/m", "property": "relaxed structure and formation energy", "method": {"name": "r²SCAN+rVV10", "program": "our DFT code", "known_error": "On compounds with a large volume per atom in our tests, it missed measured formation enthalpies by 0.06 eV per atom and volumes by 1.7% on average. Its competing phases and elements may have used any of our builds. Put on one zero, their energies agreed within 0.13 meV per atom in nine of ten, but about one magnetic run in fifty ended in another state."}, "notes": ["A learned potential took the relaxation's first steps, and DFT finished it. No distortion of lower symmetry was looked for, except any that an order of spins or orbitals brings, so the crystal may be unstable against one.", "The values with spin–orbit coupling rest on a further run, with no atom moved. All the others leave it out. In our tests on six compounds, our DFT code and VASP differed by 0.01 eV per atom on average in the coupling's effect on the formation energy.", "The hull is built from a list of measured and predicted phases of these elements, in the same method. Most of those were relaxed by a learned potential and then loosely by DFT, which in a few left the potential's cell as it was.", "In our tests the cohesive energies of 22 transition metals missed by 0.4 eV per atom on average, and a compound carries its elements' errors in proportion.", "Without spin–orbit coupling, which lowers free atoms of Tl, Pb, Bi and Po, the cohesive energy is too high.", "The states at the Fermi level are averaged over about 0.1 eV.", "A label such as Sr1 counts that element's sites, in the structure's order.", "The formation energy is relative to fcc Sr (ferromagnetic in r²SCAN+rVV10, unlike the real metal; the moments lower that metal by about 8 meV per Sr atom), fcc Pd (ferromagnetic in r²SCAN+rVV10, unlike the real metal; the moments lower that metal by about 10 meV per Pd atom) and rhombohedral Bi.", "Our list of phases has no other structure of this formula, so none was compared."], "structure": {"cell": {"a": 17.159, "b": 4.721, "c": 12.4, "beta": 131.03}, "sites": [["Sr", "2a", 0, 0, 0], ["Sr", "4i", 0.1189, 0, 0.4233], ["Sr", "4i", 0.1985, 0, 0.825], ["Pd", "4i", 0.3601, 0, 0.7483], ["Bi", "2d", 0, 0.5, 0.5], ["Bi", "4i", 0.247, 0, 0.3061], ["Bi", "4i", 0.4451, 0, 0.1689]], "relaxed_in": "r²SCAN+rVV10", "before_relaxation": {"source": "a calculated one from the Alexandria database", "space_group": "C2/m", "cell": {"a": 17.408, "b": 4.766, "c": 12.608, "beta": 131.14}, "sites": [["Sr", "2a", 0, 0, 0], ["Sr", "4i", 0.1198, 0, 0.423], ["Sr", "4i", 0.1994, 0, 0.8255], ["Pd", "4i", 0.3609, 0, 0.7488], ["Bi", "2d", 0, 0.5, 0.5], ["Bi", "4i", 0.2477, 0, 0.306], ["Bi", "4i", 0.4454, 0, 0.1712]]}}, "values": {"formation_energy_eV_per_atom": -0.922, "energy_above_hull_meV_per_atom": 6, "cohesive_energy_eV_per_atom": 3.53, "band_gap_eV": 0.0, "states_at_fermi_level_per_eV_per_atom": 0.25, "unenhanced_sommerfeld_coefficient_mJ_per_K2_per_mol_of_atoms": 0.59, "density_g_per_cm3": 7.43, "volume_Å3_per_atom": 31.57, "magnetic_order": "none", "formation_energy_with_spin_orbit_eV_per_atom": -0.907, "band_gap_with_spin_orbit_eV": 0.0, "states_at_fermi_level_with_spin_orbit_per_eV_per_atom": 0.22, "dimensions_of_bonding": 3, "is_polar": false, "nearest_neighbours_Å": {"Pd–Bi": 2.78, "Bi–Bi": 3.31, "Sr–Bi": 3.33, "Sr–Pd": 3.35}, "neighbours": {"Sr1": "4 Pd at 3.35 Å and 6 Bi (2 at 3.35 and 4 at 3.67 Å)", "Sr2": "7 Bi at 3.34 to 3.63 Å, 3 Pd (2 at 3.35 and 1 at 3.39 Å) and 5 Sr at 4.14 to 4.27 Å", "Sr3": "7 Bi at 3.33 to 3.92 Å, 1 Pd at 3.47 Å and 4 Sr (1 at 4.14, 2 at 4.18 and 1 at 4.21 Å)", "Pd": "3 Bi (1 at 2.78 and 2 at 2.79 Å) and 6 Sr (4 at 3.35, 1 at 3.39 and 1 at 3.47 Å)", "Bi1": "4 Bi (2 at 3.31 and 2 at 3.56 Å) and 8 Sr (4 at 3.63 and 4 at 3.92 Å)", "Bi2": "2 Pd at 2.79 Å (116° apart), 1 Bi at 3.31 Å and 6 Sr at 3.33 to 3.46 Å", "Bi3": "1 Pd at 2.78 Å, 7 Sr at 3.45 to 3.67 Å and 1 Bi at 3.56 Å"}, "lowest_mixture_of_other_formulas": [{"formula": "Sr11Bi10", "space_group": "I4/mmm", "share_of_atoms": 0.5, "formation_energy_eV_per_atom": -1.06, "structure_is_from": "the Materials Project"}, {"formula": "SrPdBi", "space_group": "Pnma", "share_of_atoms": 0.393, "formation_energy_eV_per_atom": -0.833, "structure_is_by_analogy": true}, {"formula": "Sr2Pd3Bi4", "space_group": "I4/mmm", "share_of_atoms": 0.107, "formation_energy_eV_per_atom": -0.66, "structure_is_by_analogy": true}], "energy_above_that_mixture_meV_per_atom": 6}, "notes_on_the_results": {"notes": ["The relaxed crystal is itself among the listed phases, one from Alexandria.", "No moments survive from a start with parallel spins."]}, "run_times": {"relaxation_and_ground_state": ["The learned potential PET-MAD, first guess at the structure, which DFT may not use (12 atoms): 13 s on 4 vCPUs (AMD EPYC).", "Our DFT code, r²SCAN+rVV10 single point, 4 runs (12 atoms): from 14 s (80 k-points, light settings) to 57 s (80 k-points, spin-polarised, light settings) on 4 vCPUs, summing to 2.0 min.", "Our DFT code, r²SCAN+rVV10 relaxation (12 atoms, 120 k-points, 5 steps): 43 s on 4 vCPUs (Intel Xeon 6975P-C).", "Our DFT code, r²SCAN+rVV10 single point with band energies (12 atoms, 135 k-points, bands at 182 k-points): 4 s on one H100 GPU.", "Our DFT code, r²SCAN+rVV10 single point with density of states (12 atoms, 60 k-points, 480-point k-mesh for the density of states): 43 s on 4 vCPUs (Intel Xeon 6975P-C).", "Our DFT code, r²SCAN+rVV10+SOC single point with density of states (12 atoms, 60 k-points, 480-point k-mesh for the density of states): 39 s on 16 vCPUs (AMD EPYC).", "Together these used 25 vCPU-minutes and 4 s of an H100."]}}